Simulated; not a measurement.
{"formula": "BaZrSe3", "space_group": "Pnma", "property": "spin–orbit splittings at the band edges", "method": {"name": "r²SCAN with spin–orbit coupling", "program": "dft", "known_error": "In our tests on 11 semiconductors with no atom heavier than tellurium, r²SCAN's split-off energies were typically 5% under the measured ones (in Carrier and Wei, arXiv:cond-mat/0403409), while its gaps are usually too narrow, and its spin splittings have had only one test against measurement (Sakano et al., arXiv:1205.3005)."}, "notes": ["The bands, and so the gap, were made self-consistent with spin–orbit coupling, with no atom moved.", "The crystal has an inversion, which with time reversal keeps every level twofold, so no band's spins are split."], "caution": "The crystal's structure or ground state is in some doubt; see the notes after the results.", "structure": {"cell": {"a": 9.061, "b": 4.034, "c": 14.956}, "sites": [["Ba", "4c", 0.0675, 0.25, 0.1741], ["Zr", "4c", 0.3362, 0.25, 0.9401], ["Se", "4c", 0.2124, 0.25, 0.7854], ["Se", "4c", 0.3325, 0.25, 0.5053], ["Se", "4c", 0.4743, 0.25, 0.1062]], "relaxed_in": "r²SCAN+rVV10", "starting_structure": "a calculated one from the Alexandria database"}, "values": {"r²SCAN_gap_without_the_coupling_eV": 0.63, "r²SCAN_gap_with_the_coupling_eV": 0.57, "valence_top_at": "Γ", "conduction_bottom_at": "Γ", "valence_spin_splitting_meV": 0, "valence_spin_splitting_coefficient_α_eV_Å": 0, "conduction_spin_splitting_meV": 0, "conduction_spin_splitting_coefficient_α_eV_Å": 0}, "ground_state": {"method": "r²SCAN+rVV10", "program": "dft", "energy_above_hull_meV_per_atom": 0, "magnetic_order": "none"}, "notes_on_the_results": {"notes": ["Without the coupling, neither edge is a threefold level that lies clear of the other bands, so no split-off energy is given.", "The remaining notes are on the crystal's structure and ground state.", "At its size, the gap in r²SCAN+rVV10 is typically 20 to 40% too narrow, by our tests, and can be under half the real one."]}, "run_times": {"this_property": ["r²SCAN single point, 2 runs (20 atoms): 14 s (16 k-points) and 34 s (72 k-points) on 4 vCPUs (AMD EPYC).", "r²SCAN single point with band energies (20 atoms, 48 k-points, bands at 78 k-points): 23 s on 16 vCPUs (AMD EPYC).", "r²SCAN single point with band energies (20 atoms, 48 k-points, bands at 4 k-points): 22 s on 4 vCPUs (AMD EPYC).", "r²SCAN+SOC single point with band energies (20 atoms, 36 k-points, with a search for the band edges over many further k-points): 30 s on 16 vCPUs (AMD EPYC).", "Together these used 19 vCPU-minutes."]}}